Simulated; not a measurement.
{"formula": "Tb3ReO7", "space_group": "Amm2", "property": "dielectric response", "method": {"name": "r²SCAN finite displacements for the vibrations and the Born charges, by forces and Berry phases, and HSE06 perturbation theory for the electronic permittivity, at 0 K, in its magnetic order and averaged over that order's domains", "program": "our DFT code", "known_error": "In our tests of this method on magnetic insulators in which HSE06 gave a value, most of them with a U, the electronic permittivity was typically 5% from the measured one (12 crystals, whose mean errors reached 10%), and the static one typically 7% (15, many measured at room temperature, whose mean errors reached 21%), but no tested crystal had 4f in the core or had a moment on a 4d or 5d metal."}, "notes": ["Perturbation theory here doesn't take r²SCAN with spin, so the electronic permittivity is HSE06's, on the same structure.", "The indices and the reflectance, at normal incidence, hold well below the gap and above the vibrations, and the polarisability is by Clausius and Mossotti's relation. A single permittivity is a mean over directions, and the single index and the reflectance follow from the mean electronic permittivity. The principal indices are listed lowest first, and the birefringence is their spread.", "Tensors have x along a and y in the plane of a and b, and a Born tensor is that of the atom at its site's listed position, with a row for each direction of the field. An element's sites are numbered in the structure's order.", "The listed frequencies are harmonic, at Γ and transverse, with each degenerate set given once. Stability away from Γ wasn't calculated.", "The static permittivity is for a cell that keeps its shape, so it leaves out any part from a piezoelectric strain.", "The values leave out spin–orbit coupling.", "The remaining notes are on the crystal's structure and ground state.", "Tb is calculated as trivalent, with its 4f electrons held in the core, so their moment and levels are left out. Its PAW file is pslibrary's, regenerated with an added f projector that was set by agreement with VASP.", "Tb's filled 4f level can really lie above the anions' bands, and narrow the gap greatly.", "r²SCAN can choose the wrong magnetic order, or give one to a crystal that really has none."], "caution": "Some of these results are doubtful; see the notes after them.", "structure": {"cell": {"a": 7.385, "b": 10.467, "c": 7.446}, "sites": [["Tb", "4c", 0.247, 0, 0], ["Tb", "4d", 0, 0.222, 0.3356], ["Tb", "4e", 0.5, 0.2264, 0.749], ["Re", "4c", 0.2517, 0, 0.5435], ["O", "2a", 0, 0, 0.4537], ["O", "2b", 0.5, 0, 0.6489], ["O", "4d", 0, 0.1349, 0.0639], ["O", "4e", 0.5, 0.1323, 0.0239], ["O", "8f", 0.2119, 0.1259, 0.7421], ["O", "8f", 0.2925, 0.135, 0.3796]], "relaxed_in": "r²SCAN", "starting_structure": "a measured one from the Crystallography Open Database"}, "values": {"static_permittivity": 20.2, "electronic_permittivity": 4.49, "ionic_permittivity": 15.7, "refractive_index": 2.12, "principal_refractive_indices": [2.095, 2.13, 2.13], "birefringence": 0.036, "reflectance_below_the_gap": 0.129, "electronic_polarisability_Å3_per_formula_unit": 18.5, "static_permittivity_tensor": [[15.4, 0, 0], [0, 25.6, 0], [0, 0, 19.7]], "electronic_permittivity_tensor": [[4.54, 0, 0], [0, 4.54, 0], [0, 0, 4.39]], "born_charges_e": [{"site": "Tb1", "mean": 3.86, "tensor": [[4.22, 0, -0.19], [0, 3.47, 0], [0.02, 0, 3.9]]}, {"site": "Tb2", "mean": 4.02, "tensor": [[3.43, 0, 0], [0, 4.67, -0.01], [0, -0.25, 3.95]]}, {"site": "Tb3", "mean": 4.27, "tensor": [[4.02, 0, 0], [0, 4.79, 0.19], [0, 0.35, 4.0]]}, {"site": "Re", "mean": 5.88, "tensor": [[5.32, 0, 0.76], [0, 6.08, 0], [-0.15, 0, 6.23]]}, {"site": "O1", "mean": -2.31, "tensor": [[-4.03, 0, 0], [0, -1.55, 0], [0, 0, -1.36]]}, {"site": "O2", "mean": -2.67, "tensor": [[-4.83, 0, 0], [0, -1.75, 0], [0, 0, -1.43]]}, {"site": "O3", "mean": -2.66, "tensor": [[-2.28, 0, 0], [0, -2.67, -0.23], [0, -0.1, -3.01]]}, {"site": "O4", "mean": -2.72, "tensor": [[-2.53, 0, 0], [0, -2.77, -0.09], [0, -0.48, -2.88]]}, {"site": "O5", "mean": -2.58, "tensor": [[-1.94, 0.31, 0.06], [0.23, -2.9, -0.9], [0.21, -0.86, -2.9]]}, {"site": "O6", "mean": -2.5, "tensor": [[-1.93, -0.67, 0.51], [-0.31, -3.06, 1.38], [0.22, 1.43, -2.5]]}], "infrared_active_frequencies_cm-1": [74, 87, 91, 98, 105, 113, 128, 129, 136, 140, 152, 157, 173, 177, 179, 192, 219, 226, 235, 255, 266, 287, 291, 293, 295, 326, 341, 364, 364, 376, 387, 394, 398, 404, 414, 431, 446, 479, 484, 486, 488, 512, 528, 557, 592, 593, 658, 707, 712, 780, 812], "permittivity_that_each_adds": [0.94, 0.02, 0.0, 0.04, 0.17, 1.75, 0.02, 0.1, 0.0, 0.18, 0.23, 2.29, 0.01, 0.29, 0.08, 0.55, 0.11, 0.04, 0.05, 0.25, 1.72, 0.28, 2.32, 0.72, 0.0, 0.0, 0.01, 0.1, 0.42, 0.57, 0.13, 0.09, 0.02, 0.03, 1.11, 0.03, 0.0, 0.0, 0.05, 0.13, 0.01, 0.02, 0.22, 0.01, 0.16, 0.17, 0.18, 0.09, 0.01, 0.02, 0.0], "other_optical_frequencies_cm-1": [78, 90, 129, 158, 168, 274, 307, 324, 349, 377, 518, 658], "highest_polar_longitudinal_frequency_cm-1": 814}, "ground_state": {"method": "r²SCAN", "program": "our DFT code", "energy_above_hull_meV_per_atom": 32, "magnetic_order_without_4f_moments": "antiferromagnetic"}, "notes_on_the_results": {"notes": ["Of the 15.7 that the ions add to the mean permittivity, 2.32 comes from the vibration at 291 cm⁻¹ (kinetic energy 86% O and 12% Tb), 2.29 from that at 157 cm⁻¹ (53% Tb, 29% O and 18% Re) and 1.75 from that at 113 cm⁻¹ (72% O and 26% Tb). The lowest vibration that adds 0.1 or more is at 74 cm⁻¹ (65% Tb, 24% Re and 11% O), and adds 0.94. The polar vibrations' mean frequency, weighted by what each adds and taken over inverse squares, is 167 cm⁻¹.", "The lowest optical vibration's kinetic energy is 65% Tb, 24% Re and 11% O, and the highest one's 100% O.", "Where the gap without exact exchange is narrow or closed, as it is here, HSE06's electronic permittivity can be far off.", "Whether it has a gap depends on its magnetic state, since it is a metal in at least one other that was tried.", "For comparison, the crystal was relaxed again and calculated wholly in PBEsol, with a U of 2.5 eV on Re. Its volume there is 1.2% smaller. Its gap on the k-mesh is then 0.81 eV. That gives a mean electronic permittivity of 5.37 and a static one of 20.6, with the lowest vibration at 74 cm⁻¹. That relaxation, and any run in PBEsol with phonons or Berry phases, count in this record's times, but not in its values.", "The remaining notes are on the crystal's structure and ground state.", "The crystal's relaxation began in space group Cmcm with 22 atoms in the primitive cell, and didn't keep that symmetry.", "Against the structure on which the magnetic orders were first compared, the lowest one's relaxation strains the crystal by up to 2.5% and shifts atoms by up to 0.34 Å.", "Without a U, the gap in r²SCAN of a compound with moments on an open d shell can be several times too narrow.", "The ground state leaves out spin–orbit coupling, which is strong on Re, and can change or remove the moments, and with them the order and any gap."]}, "run_times": {"this_property": ["Our DFT code, r²SCAN finite-difference Γ-point phonons with their ground state (44 atoms, 75 k-points, spin-polarised): 5.2 h on 16 vCPUs (Intel Xeon).", "Our DFT code, r²SCAN single point with Berry-phase polarisation, 77 runs (44 atoms, 96 k-points, spin-polarised): 87 s to 9.8 min each on 16 vCPUs, summing to 5.7 h.", "Our DFT code, HSE06 single point (44 atoms, 24 k-points, spin-polarised): 60 min on 16 vCPUs (Intel Xeon).", "Our DFT code, HSE06 DFPT permittivity and Born charges with their ground state (44 atoms, 24 k-points, spin-polarised): 19 h on 32 vCPUs (Intel Xeon).", "Our DFT code, PBEsol+U single point, 4 runs (44 atoms, spin-polarised): from 29 s (24 k-points) to 91 s (96 k-points) on 16 vCPUs (AMD EPYC), summing to 3.5 min.", "Our DFT code, PBEsol+U search for the lowest filling of the orbitals (44 atoms, 9 k-points, spin-polarised, light settings): 3.1 min on 16 vCPUs (AMD EPYC).", "Our DFT code, PBEsol+U relaxation (44 atoms, 36 k-points, spin-polarised, 8 steps): 4.2 min on 16 vCPUs (AMD EPYC).", "Our DFT code, PBEsol+U single point with band energies, 3 runs (44 atoms, 75 k-points, spin-polarised): from 66 s (bands at 10 k-points) to 6.8 min (bands at 97 k-points) on 16 vCPUs (AMD EPYC), summing to 9.7 min.", "Our DFT code, PBEsol+U DFPT Γ-point phonons, permittivity and Born charges with their ground state (44 atoms, 45 k-points, 96-point k-mesh for the field's response in a reduced basis, spin-polarised): 5.1 h on 32 vCPUs (Intel Xeon).", "Together these used 967 vCPU-hours."]}}